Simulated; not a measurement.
{"formula": "RbPO2F2", "space_group": "Pnma", "property": "elastic stiffness", "method": {"name": "r²SCAN, from the stresses under strains of about 1% with the atoms relaxed, at 0 K", "program": "dft", "known_error": "In our tests of r²SCAN on semiconductors and insulators without moments, the bulk modulus was typically 6% from the measured one (167 crystals), and the shear modulus 4%, mostly too high (57)."}, "notes": ["The constants are the independent ones, in Voigt's notation, with x along a and y in the plane of a and b.", "The first three moduli are a polycrystal's, as Hill's means of Reuss's and Voigt's bounds, and they give the sound speeds and the Debye temperature. The hydrostatic bulk modulus is a single crystal's, in the limit of zero pressure. The minimum conductivity is Cahill's estimate of what vibrations alone would carry in the same solid fully disordered, at high temperature, and isn't the crystal's.", "An elastically stable crystal can still have unstable vibrations.", "The remaining notes are on the crystal's structure and ground state.", "The gap in r²SCAN is typically 20 to 30% too narrow, by our tests."], "values": {"bulk_modulus_GPa": 18.7, "shear_modulus_GPa": 8.5, "young_modulus_GPa": 22.2, "poisson_ratio": 0.3, "elastically_stable": true, "elastic_constants_GPa": {"C11": 22.4, "C12": 18.1, "C13": 10.3, "C22": 41.4, "C23": 18.3, "C33": 26.0, "C44": 10.9, "C55": 7.0, "C66": 12.7}, "density_g_per_cm3": 3.08, "hydrostatic_bulk_modulus_GPa": 17.1, "bulk_modulus_bounds_GPa": [17.1, 20.4], "shear_modulus_bounds_GPa": [8.1, 9.0], "universal_anisotropy_index": 0.76, "bulk_over_shear_modulus": 2.19, "young_moduli_along_x_y_z_GPa": [14.2, 22.1, 17.5], "linear_compressibilities_along_x_y_z_per_TPa": [34.6, -2.78, 26.7], "longitudinal_sound_speed_km_per_s": 3.13, "transverse_sound_speed_km_per_s": 1.67, "mean_sound_speed_km_per_s": 1.86, "debye_temperature_K": 216, "minimum_lattice_thermal_conductivity_W_per_m_K": 0.55}, "structure": {"cell": {"a": 7.932, "b": 6.562, "c": 7.727}, "sites": [["Rb", "4c", 0.1347, 0.25, 0.1415], ["P", "4c", 0.117, 0.25, 0.6836], ["O", "8d", 0.1165, 0.0529, 0.7757], ["F", "4c", 0.2677, 0.25, 0.5506], ["F", "4c", 0.4712, 0.25, 0.955]], "relaxed_in": "r²SCAN", "starting_structure": "a measured one from the Crystallography Open Database"}, "ground_state": {"method": "r²SCAN", "program": "dft", "energy_above_hull_meV_per_atom": 0, "magnetic_order": "none"}, "run_times": {"this_property": ["r²SCAN relaxation in a fixed cell for the elastic constants, 7 runs (24 atoms, 48 k-points): from 9 s (2 steps) to 23 s (7 steps) on 16 vCPUs (AMD EPYC), summing to 2.3 min."]}}